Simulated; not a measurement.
{"formula": "NpPt", "space_group": "Cmcm", "property": "a calculation that gave no result", "of": {"calculation": "a calculation of field gradients", "settings": {"element": "Pt", "spin_orbit": false}}, "method": {"name": "a calculation of field gradients, for the crystal as relaxed in r²SCAN", "program": "dft"}, "notes": ["The remaining notes are on the crystal's structure and ground state.", "A partly filled 5f shell has several states in r²SCAN, and a calculation can end in one that is up to 0.1 eV per atom above the lowest, with another gap and another ranking of the magnetic orders. In our tests, r²SCAN's volumes for metals with moments on uranium, plutonium or americium ran from 6% too small to 15% too large.", "The ground state's moments on neptunium are the spins alone, without the orbital moments that spin–orbit coupling brings. The real moments on neptunium, and their order, may be quite different, and in many such metals they vanish.", "DFT can miss strong correlation in the 5f bands of neptunium, so the real states at the Fermi level may be quite different.", "r²SCAN can give a metal moments that are too large, or that the real one lacks, and can choose the wrong order."], "caution": "The crystal's structure or ground state is in some doubt; see the notes after the results.", "structure": {"cell": {"a": 3.874, "b": 10.844, "c": 4.434}, "sites": [["Np", "4c", 0, 0.136, 0.25], ["Pt", "4c", 0, 0.4066, 0.25]], "relaxed_in": "r²SCAN", "starting_structure": "a calculated one from the Materials Project"}, "ground_state": {"method": "r²SCAN", "program": "dft", "energy_above_hull_meV_per_atom": 0, "magnetic_order": "antiferromagnetic"}, "notes_on_the_results": {"notes": ["It was stopped before it finished.", "The remaining notes are on the crystal's structure and ground state.", "In its magnetic order, a distortion strains the crystal by up to 0.2% and shifts atoms by up to 0.03 Å, which is averaged out in the structure that is given.", "Spin–orbit coupling takes the ground state's density of states at the Fermi level from 0.71 to 0.87 per eV per atom. So large a change may come from a sharp peak, and is then unreliable."]}, "run_times": {"this_calculation": ["r²SCAN single point with electric field gradients, with its SCF unconverged, 3 runs (8 atoms, spin-polarised, 800 eV cutoff): from 9.9 min (1,134 k-points) to 2.1 h (2,376 k-points) on 32 vCPUs, summing to 3.1 h.", "r²SCAN single point with electric field gradients (8 atoms, 1,134 k-points, spin-polarised, 800 eV cutoff): 50 min on 32 vCPUs (Intel Xeon).", "r²SCAN single point with electric field gradients, out of memory (8 atoms, 2,376 k-points, spin-polarised, 800 eV cutoff): 11 s on 32 vCPUs (Intel Xeon).", "Together these used 126 vCPU-hours."]}}